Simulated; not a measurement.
{"formula": "Ba2ZnGe3", "space_group": "Fmmm", "property": "orbital make-up of the electronic states", "method": {"name": "r²SCAN, with Löwdin's projections of the states", "program": "our DFT code", "known_error": "In our tests on 61 crystals, our DFT code and VASP agreed within 0.05 eV on a centre and 1 point on a share nine times in ten, but another choice of orbitals often changes a share by 10 to 60% of itself, and typically moves a centre by 0.1 eV, or by 0.3 for an early metal's d and 0.7 for a metal's p."}, "notes": ["Our DFT code projects the states on free atoms' orbitals, made orthogonal by Löwdin's method, and our own script averages over energy, so counts and shares are approximate.", "A shell's centre is the mean energy of the middle 80% of its filled states, over all its element's atoms, and its marks are the means around their 10% and 90% points. Its count includes its share of the bonds, so a formally empty shell has one too.", "In our tests against measurement (in arXiv:1505.05245 and arXiv:2007.11150), r²SCAN put the d states of Zn and Cd 1.6 to 3.2 eV too high.", "Energies are from the Fermi level, and states are counted down to −17 eV. A shell may have gaps between its marks, so its centre is a mean and needn't be a level. Weight in a distant band can pull a mark far out, and the centre too.", "Densities of states are of both spins, and are converged to about 5%, except beside narrow peaks and in dips. Those at the Fermi level are averaged over about 0.1 eV, so beside a steep edge they take in its tail.", "The rest of the states lies in shells that aren't named, such as most elements' outer s, or in no orbital, as between the atoms. Most metals' empty p shells aren't projected on, so their neighbours' counts and shares take in part of that weight.", "The empty d shell of Ba is projected on for the shares, and not for the counts.", "The d shell of Ba is wide enough to take in part of the neighbours' states, so its weight at the Fermi level can be too high.", "These states are calculated without spin–orbit coupling, which would split Ba 5p."], "structure": {"cell": {"a": 8.655, "b": 10.136, "c": 15}, "sites": [["Ba", "8f", 0.25, 0.25, 0.25], ["Ba", "8h", 0, 0.2388, 0], ["Zn", "8i", 0, 0, 0.3343], ["Ge", "8i", 0, 0, 0.1691], ["Ge", "16n", 0.2443, 0, 0.4158]], "relaxed_in": "r²SCAN", "starting_structure": "a calculated one from the Alexandria database"}, "values": {"filled_shells": {"Ba 5p": {"electrons_per_atom": 6.0, "centre_eV": -13.9, "lower_mark_eV": -14.2, "upper_mark_eV": -13.3}, "Zn 3d": {"electrons_per_atom": 10.0, "centre_eV": -7.87, "lower_mark_eV": -8.3, "upper_mark_eV": -7.5}, "Ge 4s": {"electrons_per_atom": 1.5, "centre_eV": -8.82, "lower_mark_eV": -10.9, "upper_mark_eV": -4.6}, "Ge 4p": {"electrons_per_atom": 3.5, "centre_eV": -2.79, "lower_mark_eV": -7.6, "upper_mark_eV": -0.9}}, "states_at_the_fermi_level_per_eV_per_atom": 0.47, "mean_states_per_eV_per_atom_in_ranges_from_the_fermi_level": {"−1.5 to 0 eV": 0.36, "−0.3 to 0 eV": 0.39, "0 to 0.3 eV": 0.41, "0 to 1.5 eV": 0.46}, "shares_at_the_fermi_level_percent": {"Ba 5d": 52, "Ge 4p": 34, "Ge 4s": 5, "the rest": 9}, "states_at_the_fermi_level_per_eV_per_atom_of_its_element": {"Ba 5d": 0.73, "Zn 3d": 0.013, "Ge 4s": 0.043, "Ge 4p": 0.32}}, "ground_state": {"method": "r²SCAN", "program": "our DFT code", "energy_above_hull_meV_per_atom": 19, "magnetic_order": "none"}, "notes_on_the_results": {"notes": ["Within 1.5 eV of the Fermi level the density of states, per eV and atom and averaged over about 0.1 eV, is highest (0.59) at the upper end of that range. Within 1.5 eV of the Fermi level it is lowest (0.18) at −0.55 eV."]}, "run_times": {"this_property": ["Our DFT code, r²SCAN single point with density of states, 2 runs (12 atoms, 6×6×6 k-mesh, 11×11×11 k-mesh for the density of states): 39 to 61 s each on 16 vCPUs.", "Of these, the runs added for the analysis of the shells (methods run: r²SCAN) used 10 vCPU-minutes.", "Of these, the runs added for the analysis of the Fermi level (methods run: r²SCAN) used 16 vCPU-minutes.", "A calculation may also rest on runs that weren't added for it."]}}